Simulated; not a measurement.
{"formula": "InSnSe3", "space_group": "P-1", "property": "Seebeck coefficient against doping and temperature", "of": {"carriers": "holes"}, "method": {"name": "Boltzmann equation at a constant relaxation time, on HSE06's bands with spin–orbit coupling, as our own script fitted them to its levels and r²SCAN's", "program": "The DFT code and BoltzTraP2 26.3.1", "known_error": "In our tests on five undoped semimetals at 300 K, it had the wrong sign in two, and missed the measured coefficients by 8 to 79 μV/K, while it gave another, Fe₂VAl, a false gap of about 1 eV. In later tests with the DFT code on ScAs and WSi₂, whose bands overlap by over 1 eV, it had the right signs, and missed their small coefficients by up to 7 μV/K. Our only test on a doped crystal whose bands overlap by over 0.1 eV in r²SCAN was Cu₃SbSe₄, which is really a semiconductor, and there it missed measured coefficients by up to 370 μV/K."}, "notes": ["Each mass is that of one parabolic band with as many holes and the same conductivity or Seebeck coefficient. Those are of the holes alone, and count the undoped crystal's own among them.", "The values without an axis are for grains of all orientations side by side. In so low a symmetry the axes are the conductivity's principal ones, which are found anew at each doping and temperature.", "While one sign of carrier conducts, the coefficient depends on how the relaxation time changes with energy, and not on its length. The second set of values has scattering in proportion to the density of states, which in doped crystals missed measurements by more, nearly always falling short, and sometimes had the wrong sign. Among undoped semimetals it had the measured sign in CoSi, NbP, NbAs, TaAs and ScAs, but on r²SCAN's bands not in Fe₂VAl.", "Doping only moves the Fermi level in the static crystal's bands, which is crude at 10²¹ per cm³. Phonon drag and polarons are left out, and whether the crystal can be so doped or so heated isn't calculated."], "caution": "Some of these results are doubtful; see the notes after them.", "values": {"net_doping_per_cm3": [1e+18, 1e+19, 1e+20, 1e+21], "seebeck_coefficient_microvolt_per_K": {"300 K": [3, 3, 2, 4], "600 K": [4, 4, 4, 7], "900 K": [4, 4, 5, 9]}, "seebeck_coefficient_with_scattering_by_density_of_states_microvolt_per_K": {"300 K": [14, 14, 16, 26], "600 K": [14, 14, 19, 31], "900 K": [11, 12, 16, 29]}, "seebeck_coefficient_by_axis_microvolt_per_K": {"best conducting": {"300 K": [1, 1, 1, 4], "600 K": [1, 1, 2, 7], "900 K": [-1, -1, 0, 7]}, "second": {"300 K": [5, 5, 3, 5], "600 K": [8, 8, 7, 11], "900 K": [13, 13, 13, 19]}, "third": {"300 K": [8, 8, 8, 2], "600 K": [16, 16, 16, 6], "900 K": [23, 23, 23, 8]}}, "conductivity_over_relaxation_time_1e18_per_ohm_m_s": {"300 K": [89, 89, 89, 93], "600 K": [89, 89, 89, 94], "900 K": [90, 90, 90, 95]}, "conductivity_over_relaxation_time_by_axis_1e18_per_ohm_m_s": {"best conducting": {"300 K": [190, 190, 200, 200], "600 K": [200, 200, 200, 210], "900 K": [200, 200, 200, 210]}, "second": {"300 K": [41, 41, 41, 42], "600 K": [40, 40, 40, 42], "900 K": [39, 39, 39, 43]}, "third": {"300 K": [30, 30, 31, 34], "600 K": [30, 31, 31, 34], "900 K": [31, 31, 31, 35]}}, "undoped_seebeck_coefficient_microvolt_per_K": {"300 K": 3, "600 K": 4, "900 K": 4}, "undoped_seebeck_coefficient_with_scattering_by_density_of_states_microvolt_per_K": {"300 K": 14, "600 K": 14, "900 K": 11}, "undoped_seebeck_coefficient_by_axis_microvolt_per_K": {"best conducting": {"300 K": 1, "600 K": 1, "900 K": -1}, "second": {"300 K": 5, "600 K": 8, "900 K": 13}, "third": {"300 K": 8, "600 K": 16, "900 K": 23}}, "undoped_conductivity_over_relaxation_time_1e18_per_ohm_m_s": {"300 K": 89, "600 K": 89, "900 K": 90}, "undoped_conductivity_over_relaxation_time_by_axis_1e18_per_ohm_m_s": {"best conducting": {"300 K": 190, "600 K": 200, "900 K": 200}, "second": {"300 K": 41, "600 K": 40, "900 K": 39}, "third": {"300 K": 30, "600 K": 30, "900 K": 31}}, "undoped_carriers_of_each_sign_per_cm3": {"300 K": 6.3e+20, "600 K": 6.5e+20, "900 K": 7e+20}, "fermi_level_below_the_valence_band_top_eV": {"300 K": [0.33, 0.33, 0.34, 0.47], "600 K": [0.33, 0.33, 0.34, 0.48], "900 K": [0.33, 0.34, 0.35, 0.49]}, "conductivity_mass_in_electron_masses": {"300 K": [0.43, 0.43, 0.43, 0.51], "600 K": [0.44, 0.44, 0.45, 0.52], "900 K": [0.47, 0.47, 0.47, 0.55]}, "seebeck_mass_in_electron_masses": {"300 K": [0.96, 0.96, 0.93, 0.62], "600 K": [0.87, 0.87, 0.86, 0.62], "900 K": [0.8, 0.79, 0.78, 0.61]}, "highest_power_factor_over_relaxation_time_1e10_W_per_m_K2_s": {"300 K": 0.16, "600 K": 0.5, "900 K": 0.74}, "doping_at_that_power_factor_per_cm3": {"300 K": 1e+21, "600 K": 1e+21, "900 K": 1e+21}, "seebeck_coefficient_at_that_power_factor_microvolt_per_K": {"300 K": 4, "600 K": 7, "900 K": 9}, "overlap_of_these_bands_eV": 1.23}, "structure": {"cell": {"a": 6.112, "b": 6.904, "c": 7.627, "alpha": 106.95, "beta": 90.55, "gamma": 115.24}, "sites": [["In", "2i", 0.2579, 0.1628, 0.4046], ["Sn", "2i", 0.4007, 0.174, 0.9069], ["Se", "2i", 0.1736, 0.8483, 0.069], ["Se", "2i", 0.188, 0.8536, 0.5748], ["Se", "2i", 0.5093, 0.4976, 0.2616]], "relaxed_in": "r²SCAN+rVV10", "starting_structure": "a calculated one from the Alexandria database"}, "ground_state": {"method": "r²SCAN+rVV10", "program": "dft", "energy_above_hull_meV_per_atom": 65, "magnetic_order": "none"}, "notes_on_the_results": {"notes": ["The bands are r²SCAN's, corrected by a fit to HSE06's own levels at 40 k-points. Near the edges the fit misses a point that is left out of it by about 5 meV, on average.", "The bands have an overlap of 1.23 eV, against an overlap of 1.19 eV in r²SCAN with spin–orbit coupling. A narrow gap or an overlap can change much with the method, and these results with it. HSE06 was made self-consistent on a thin k-mesh, which can widen a narrow gap by about 0.05 eV.", "Within 0.3 eV of their top, the valence bands have maxima at the zone-boundary point k = (0, 0, 0.5) (one valley), at a point near k = (−0.5, 0.13, 0.47) (2 valleys, 0.20 eV lower) and at the zone-boundary point k = (0.5, −0.5, 0.5) (one valley, 0.22 eV lower). Here k is in the reciprocal axes of the conventional cell. Valleys with a barrier of under 15 meV between them count as one.", "BoltzTraP2 interpolated the bands from 623 k-points that symmetry leaves distinct, and misses further points in and around the overlap by about 3 meV.", "If the real crystal has a gap, even HSE06 may leave it too narrow or closed, since the structure was relaxed without one, which can move the bonds that set it.", "The undoped crystal's own electrons and holes change the coefficient by 10 μV/K or more up to 10²¹ per cm³ at 300 K, up to 10²¹ at 600 K and up to 10²¹ at 900 K, and the second set's often at heavier doping and lower temperature too. Those values hang on the overlap, and on giving electrons and holes the same relaxation time.", "The undoped values hang on the overlap, and the coefficient above all on the assumption that electrons and holes have the same relaxation time.", "The highest power factor is sought among the dopings of 10¹⁷ to 10²¹ per cm³ that give the coefficient the carriers' own sign, and leave the Fermi level within 0.5 eV of the overlap. At 300, 600 and 900 K it is still rising at one of those limits. At 300, 600 and 900 K its coefficient is under 100 μV/K in size, so the carriers' own conduction of heat would leave a poor thermoelectric."]}, "run_times": {"this_property": ["r²SCAN single point (10 atoms, 48 k-points): 30 s on 4 vCPUs (AMD EPYC).", "r²SCAN single point (10 atoms, 336 k-points): 22 s on 16 vCPUs (AMD EPYC).", "r²SCAN single point with band energies (10 atoms, 192 k-points, bands at 454 k-points): 29 s on 16 vCPUs (AMD EPYC).", "r²SCAN+SOC single point with band energies, 9 runs (10 atoms, 210 k-points): from 28 s (bands at 10 k-points) to 2.2 min (bands at 100 k-points) on 16 vCPUs, summing to 9.8 min.", "Gaussian-process model of a hybrid's correction to the bands, 3 runs: 1 s each on 4 vCPUs (Intel Xeon), summing to 3 s.", "HSE06+SOC single point with band energies, 3 runs (10 atoms, 18 k-points, light settings): from 77 s (bands at 12 k-points) to 2.7 min (bands at 9 k-points) on 16 vCPUs, summing to 6.7 min.", "BoltzTraP2, band interpolation and Boltzmann transport (10 atoms, 9 bands, 623 irreducible k-points): 8 s on 4 vCPUs (Intel Xeon).", "BoltzTraP2, band interpolation and search for valleys (10 atoms, 9 bands, 623 irreducible k-points): 6 s on 4 vCPUs (Intel Xeon).", "Together these used 4.7 vCPU-hours."]}}